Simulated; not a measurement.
{"step": "PO* → O* + P*", "face": "δ-Ni₂Si(100)", "about": "Part of a survey of atoms and small clusters of C, B, Si and P, some with N or O, which a precursor or co-reactant might leave in the thermal atomic layer deposition of Ni2Si on itself. The slab was cut from the crystal at rev-vdW-DF2's lattice (a = 5.016, b = 3.715, c = 7.040 Å), and is 6.9 Å thick, with its lowest 44% of atoms held and Ni outermost. In rev-vdW-DF2 it had the lowest surface energy, by only 1 to 3%, of 57 endings of 9 low-index faces that aren't polar, each in its smallest cell, at chemical potentials midway between those of the film's equilibria with its two neighbouring solids. In rev-vdW-DF2's tests of this slab with Cl, CO and an adatom, a finer k-mesh than the energies' moved an energy of adsorption by up to 0.007 eV (0.5%), a wider cell (where the site was the same) by 0.009 eV (0.7%), and more held layers by 0.07 eV (5.0%), where the percentages are of those energies' mean size. The film is taken to be this form of the crystal, though it may grow in another, or be amorphous.", "method": "Plane-wave PAW DFT in our DFT code. rev-vdW-DF2 made the structures and vibrations, from starts that learned potentials proposed, and r²SCAN+rVV10, optB88-vdW and RPBE are single points on those structures. optB88-vdW is close kin to rev-vdW-DF2, so their agreement shows little, and RPBE has no dispersion, so it binds large fragments too weakly. A star marks what is adsorbed. Each fragment is alone in its cell on a clean face, where a film that grows is crowded and rough. Energies are electronic, with no zero-point energy unless they say so. The slab is Ni48Si24, with its lowest 32 atoms held, in a cell of 1.05 nm² by 22.5 Å, with a dipole correction. Its k-mesh is 2×2 shifted for structures and 3×3 for energies, which are extrapolated from a Gaussian smearing of 0.2 eV. Each energy had a search for lower electronic states. rev-vdW-DF2's also tested for a magnet, and the other methods have spin only where it found one. Wavenumbers are with the slab held still, so by the reduced mass the stretch of a bond to one of its atoms is too low, by up to about half where that atom is much the lighter. Reactants and products are each at their lowest found, and apart, from runs that aren't among those timed here. Atoms count as bonded within 1.22 times the sum of their covalent radii plus 0.1 Å, and hollows of different stacking aren't told apart.", "search": "The learned potential PET-MAD began 18 scans and 40 guesses with the bonds half made, and refined the lowest, which it also tried at 24 other places. Another learned potential climbed from 32 copies of the lowest tops. DFT tried 1 of the lowest paths, and a lower one may exist. Moves between sites and conformers are taken to be faster than the step. One calculator jumped between all these structures, which is the likely cause of any warning on its trajectory's energy.", "known_errors": ["Against 15 barriers of small molecules on Ru, Rh, Ir and NiAl, derived from measurements (three are those of functionals that match molecular beams, one of them RPBE), the mean absolute error was 0.41 eV (46% of the mean size) in rev-vdW-DF2, 0.50 (55%) in r²SCAN+rVV10, 0.35 (39%) in optB88-vdW and 0.16 (18%) in RPBE. On average rev-vdW-DF2 put the 7 from the gas 0.56 eV (77%) too low, the 5 splittings on the surface 0.29 eV (31%) too low and the 3 recombinations 0.28 eV (22%) too high. In rev-vdW-DF2, 29 differences between them of over 0.2 eV (0.87 on average) were 58% off, and 86% had the right sign. So rev-vdW-DF2 missed our pass mark (0.2 eV and 25%, with differences under 50% off and 85% right in sign). RPBE met it. Trends between faces are barely tested. No measured case had a halogen, a precursor or a large ligand, or was on Mo or a silicide.", "No measured case had B, Si, P, a bare cluster or a C–C scission, and the error in an energy of formation grows with each atom.", "A random 162 steps were searched again on PET-MAD alone, about three times as hard and from another seed. In rev-vdW-DF2 its top was over 0.1 eV lower (about 14% of a typical barrier) in 24, and that much higher in 11. Only 10 of the lower ones were converged saddles that lead to the products, and those were at most 0.5 eV lower.", "As a test of the program alone, VASP made r²SCAN+rVV10 single points on the same structures for 1099 steps of smaller fragments without spin. Its barriers differed from our DFT code's by a mean 0.004 eV (0.6% of their mean size), and by at most 0.03."], "outcome": "The top is a saddle that was converged on DFT's forces, with a negative curvature along its mode. DFT relaxations from its two sides gave the structures before and after it. Those could stop at 0.05 eV/Å, so either may be a shelf and no true minimum.", "top_above_the_reactants_eV": {"rev-vdW-DF2": 0.09, "r²SCAN+rVV10": 0.08, "optB88-vdW": 0.09, "RPBE": 0.1, "range": "0.02 eV, of values near zero (0.01 eV without RPBE)"}, "reaction_energy_eV": {"rev-vdW-DF2": -0.59, "r²SCAN+rVV10": -0.61, "optB88-vdW": -0.62, "RPBE": -0.79, "range": "0.20 eV, 31% of their mean size (0.03 eV without RPBE)", "signs": "agree"}, "rates": {"about": "By transition-state theory, at kT/h over the highest in free energy of the top and the two sides, with no tunnelling, diffusion or count of equivalent paths. Where two fragments meet, a constant is per site, and is to be multiplied by both coverages. The adsorbate's atoms vibrate harmonically on a rigid slab, with imaginary modes and those under 50 cm⁻¹ raised to that, which understates the entropy of what is loosely bound.", "°C": [200, 300, 400], "forward": {"rev-vdW-DF2_zero_point_change_to_the_top_eV": -0.01, "rev-vdW-DF2_prefactor_over_the_top_at_300_°C_per_s": "4.4e+12", "log10_rate_constant_per_s": {"rev-vdW-DF2": [11.7, 11.9, 12.0], "r²SCAN+rVV10": [11.9, 12.0, 12.1], "optB88-vdW": [11.7, 11.9, 12.0], "RPBE": [11.7, 11.9, 12.0], "range": [0.2, 0.1, 0.1], "range_without_RPBE": [0.2, 0.1, 0.1]}}, "backward": {"rev-vdW-DF2_zero_point_change_to_the_top_eV": -0.02, "rev-vdW-DF2_prefactor_over_the_top_at_300_°C_per_s": "3.9e+12", "log10_rate_constant_per_s": {"rev-vdW-DF2": [5.5, 6.8, 7.7], "r²SCAN+rVV10": [5.4, 6.7, 7.6], "optB88-vdW": [5.2, 6.5, 7.4], "RPBE": [3.3, 5.0, 6.1], "range": [2.2, 1.8, 1.6], "range_without_RPBE": [0.3, 0.3, 0.3]}}}, "in_rev-vdW-DF2": {"apart": {"PO*": "O to 1 Ni and 1 Si; P to 3 Ni and 1 Si", "O*": "O to 1 Ni and 1 Si", "P*": "P to 4 Ni and 1 Si"}, "along_the_path": {"before": {"eV_against_the_top_on_the_structures_mesh": -0.09, "parting_O1–P2_Å": 1.78, "bonded": "O to 1 Ni and 1 Si; P to 3 Ni and 1 Si"}, "top": {"eV_against_the_top_on_the_structures_mesh": 0.0, "parting_O1–P2_Å": 2.17, "bonded": "O to 1 Ni and 1 Si; P to 3 Ni and 1 Si"}, "after": {"eV_against_the_top_on_the_structures_mesh": -0.54, "parting_O1–P2_Å": 3.69, "bonded": "O to 1 Ni and 1 Si; P to 4 Ni and 1 Si"}}, "at_the_top": {"bonds_to_the_slab_Å": {"O1–Si(s)": [1.68], "O1–Ni(s)": [1.99], "P2–Ni(s)": [2.14, 2.17, 2.75], "P2–Si(s)": [2.46]}, "own_bonds_Å": {"O1–P2": 2.17}, "bader_charge_e": -1.21, "bader_charges_e": {"O1": -1.26, "P2": 0.05}, "work_function_eV": {"clean": 4.95, "with_it": 5.18}, "d_band_centre_of_the_bonded_atoms_when_clean_eV": -1.52, "largest_move_of_a_slab_atom_Å": 0.23, "wavenumbers_cm-1": "140i 168 267 301 338 569", "structure_Å": "O1 0.00 0.00 0.95; P2 0.00 2.15 1.19; Si(s) -0.26 -0.66 -0.57; Ni(s) 1.48 1.01 0.08; Ni(s) -0.61 1.56 -1.42; Si(s) 0.95 3.21 -0.82; Ni(s) -1.30 3.42 0.05"}}, "notes_on_the_results": {"doubts": ["P* moves an atom of the slab by 0.76 Å, so it doesn't simply lie on the face as that was cut."]}, "run_times": ["a search for a fragment's poses with the learned potential PET-MAD (74 atoms): 148 s on 16 vCPUs (Intel Xeon).", "a search for a step's saddles with the learned potential PET-MAD (74 atoms): 1,432 s on 16 vCPUs (Intel Xeon).", "rev-vdW-DF2 search for a saddle and its ends in our DFT code, with the learned potential PET-MAD choosing the steps (74 atoms): 323 s on 16 vCPUs (AMD EPYC).", "rev-vdW-DF2 relaxation of a slab in our DFT code (72 atoms): 23 s on 16 vCPUs (AMD EPYC).", "rev-vdW-DF2 single point on a slab in our DFT code, with a search for lower electronic states, 3 runs (72 to 74 atoms): 21 to 200 s each on 16 vCPUs (AMD EPYC).", "r²SCAN+rVV10 single point on a slab in our DFT code, with a search for lower electronic states, 2 runs (72 to 74 atoms): 89 to 102 s each on 16 vCPUs (AMD EPYC).", "optB88-vdW single point on a slab in our DFT code, with a search for lower electronic states, 2 runs (72 to 74 atoms): 32 to 56 s each on 16 vCPUs (AMD EPYC, Intel Xeon).", "RPBE single point on a slab in our DFT code, with a search for lower electronic states, 2 runs (72 to 74 atoms): 26 to 35 s each on 16 vCPUs (AMD EPYC).", "searches for saddles and their ends with a learned potential, and not DFT (74 atoms): 18 s on one shared H100.", "rev-vdW-DF2 force constants of an adsorbate by finite differences in our DFT code (74 atoms): 141 s on 16 vCPUs (AMD EPYC)."]}